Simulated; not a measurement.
{"series": "Ions by the loss of X from Ge(NHMe)X3, in the gas", "what_changes": "the ligand X", "about": "These values are gathered from the members' own records, and the series may have further members that aren't given here. A pair of members is compared in the methods that have both. The methods disagree on it if two put it in opposite orders, each by more than any stated margin, and it's otherwise too close to tell if one is within that margin. Signs are counted likewise. A percentage is null where the mean size is within the margin. Agreement between methods doesn't show that they're right.", "quantities": [{"quantity": "the threshold at 0 K of dissociative attachment, with the electron on what is lost, in eV", "methods_and_checks": ["A threshold is the least energy that an electron has to bring for the parts at rest, with no barrier or resonance calculated, and a negative one means that the step gives out energy. Single points in PySCF, in a triple-zeta basis with diffuse functions (quadruple zeta for CCSD(T)), on ωB97X-D3(BJ) structures, with a shared spin–orbit shift and, unless the value is vertical, zero-point energy. A member may never have been made. Each ion has the lowest form that any start reached. Other isomers weren't searched for, and may lie lower. Thresholds of attachment aren't checked against measurements."], "members": [{"member": "e⁻ + GeH3(NHMe) → GeH2(NHMe) + H⁻ (X = H)", "ωB97M-V": 2.61, "PBE0-D3(BJ)": 2.66, "r²SCAN-D4": 2.55, "B2GP-PLYP-D3(BJ)": 2.82, "CCSD(T)": 2.72}, {"member": "e⁻ + GeMe3(NHMe) → GeMe2(NHMe) + CH3⁻ (X = Me)", "ωB97M-V": 3.26, "PBE0-D3(BJ)": 3.27, "r²SCAN-D4": 3.12, "B2GP-PLYP-D3(BJ)": 3.31, "CCSD(T)": 3.3}, {"member": "e⁻ + GeCl3(NHMe) → GeCl2(NHMe) + Cl⁻ (X = Cl)", "ωB97M-V": 0.25, "PBE0-D3(BJ)": 0.23, "r²SCAN-D4": 0.12, "B2GP-PLYP-D3(BJ)": 0.3, "CCSD(T)": 0.37}], "agreement": {"margin": 0.05, "all methods": {"on_each_member's_sign": {"agree": 3, "disagree": 0}, "on_each_pair's_order": {"agree": 3, "disagree": 0}}, "PBE0-D3(BJ) against ωB97M-V": {"on_each_member's_sign": {"agree": 3, "disagree": 0}, "on_each_pair's_order": {"agree": 3, "disagree": 0}, "mean_difference": 0.0133, "mean_absolute_difference_as_percent_of_the_mean_size": 1.3, "mean_absolute_difference_in_changes_between_members_as_percent_of_their_mean_size": 2.3}, "r²SCAN-D4 against ωB97M-V": {"on_each_member's_sign": {"agree": 3, "disagree": 0}, "on_each_pair's_order": {"agree": 3, "disagree": 0}, "mean_difference": -0.11, "mean_absolute_difference_as_percent_of_the_mean_size": 5.4, "mean_absolute_difference_in_changes_between_members_as_percent_of_their_mean_size": 2.7}, "B2GP-PLYP-D3(BJ) against ωB97M-V": {"on_each_member's_sign": {"agree": 3, "disagree": 0}, "on_each_pair's_order": {"agree": 3, "disagree": 0}, "mean_difference": 0.103, "mean_absolute_difference_as_percent_of_the_mean_size": 5.1, "mean_absolute_difference_in_changes_between_members_as_percent_of_their_mean_size": 5.3}, "CCSD(T) against ωB97M-V": {"on_each_member's_sign": {"agree": 3, "disagree": 0}, "on_each_pair's_order": {"agree": 3, "disagree": 0}, "mean_difference": 0.09, "mean_absolute_difference_as_percent_of_the_mean_size": 4.4, "mean_absolute_difference_in_changes_between_members_as_percent_of_their_mean_size": 2.7}}}, {"quantity": "the threshold at 0 K of dissociative ionisation, in eV", "methods_and_checks": ["A threshold is the least energy that an electron has to bring for the parts at rest, with no barrier or resonance calculated, and a negative one means that the step gives out energy. Single points in PySCF, in a triple-zeta basis with diffuse functions (quadruple zeta for CCSD(T)), on ωB97X-D3(BJ) structures, with a shared spin–orbit shift and, unless the value is vertical, zero-point energy. A member may never have been made. Each ion has the lowest form that any start reached. Other isomers weren't searched for, and may lie lower. The check that follows covers only the members that are marked as within it. On 16 measured thresholds of dissociative ionisation (of halomethanes, three hydrides and three carbonyls), ωB97M-V is off by a mean of 0.25 eV (2.1%), which passes the limit of 3% that was set beforehand, as do its trends."], "members": [{"member": "e⁻ + GeH3(NHMe) → GeH2(NHMe)⁺ + H + 2 e⁻ (X = H)", "ωB97M-V": 9.96, "PBE0-D3(BJ)": 9.89, "r²SCAN-D4": 9.95, "B2GP-PLYP-D3(BJ)": 9.86, "CCSD(T)": 9.98}, {"member": "e⁻ + GeMe3(NHMe) → GeMe2(NHMe)⁺ + CH3 + 2 e⁻ (X = Me)", "ωB97M-V": 9.07, "PBE0-D3(BJ)": 8.98, "r²SCAN-D4": 8.86, "B2GP-PLYP-D3(BJ)": 8.98, "CCSD(T)": 9.12}, {"member": "e⁻ + GeCl3(NHMe) → GeCl2(NHMe)⁺ + Cl + 2 e⁻ (X = Cl)", "ωB97M-V": 11.31, "PBE0-D3(BJ)": 11.28, "r²SCAN-D4": 11.31, "B2GP-PLYP-D3(BJ)": 11.24, "CCSD(T)": 11.3}], "agreement": {"margin": 0.05, "all methods": {"on_each_member's_sign": {"agree": 3, "disagree": 0}, "on_each_pair's_order": {"agree": 3, "disagree": 0}}, "PBE0-D3(BJ) against ωB97M-V": {"on_each_member's_sign": {"agree": 3, "disagree": 0}, "on_each_pair's_order": {"agree": 3, "disagree": 0}, "mean_difference": -0.0633, "mean_absolute_difference_as_percent_of_the_mean_size": 0.6, "mean_absolute_difference_in_changes_between_members_as_percent_of_their_mean_size": 2.7}, "r²SCAN-D4 against ωB97M-V": {"on_each_member's_sign": {"agree": 3, "disagree": 0}, "on_each_pair's_order": {"agree": 3, "disagree": 0}, "mean_difference": -0.0733, "mean_absolute_difference_as_percent_of_the_mean_size": 0.7, "mean_absolute_difference_in_changes_between_members_as_percent_of_their_mean_size": 9.4}, "B2GP-PLYP-D3(BJ) against ωB97M-V": {"on_each_member's_sign": {"agree": 3, "disagree": 0}, "on_each_pair's_order": {"agree": 3, "disagree": 0}, "mean_difference": -0.0867, "mean_absolute_difference_as_percent_of_the_mean_size": 0.9, "mean_absolute_difference_in_changes_between_members_as_percent_of_their_mean_size": 1.3}, "CCSD(T) against ωB97M-V": {"on_each_member's_sign": {"agree": 3, "disagree": 0}, "on_each_pair's_order": {"agree": 3, "disagree": 0}, "mean_difference": 0.02, "mean_absolute_difference_as_percent_of_the_mean_size": 0.3, "mean_absolute_difference_in_changes_between_members_as_percent_of_their_mean_size": 2.7}}}, {"quantity": "the threshold at 0 K of dissociative attachment, with the electron on what remains, in eV", "methods_and_checks": ["A threshold is the least energy that an electron has to bring for the parts at rest, with no barrier or resonance calculated, and a negative one means that the step gives out energy. Single points in PySCF, in a triple-zeta basis with diffuse functions (quadruple zeta for CCSD(T)), on ωB97X-D3(BJ) structures, with a shared spin–orbit shift and, unless the value is vertical, zero-point energy. A member may never have been made. Each ion has the lowest form that any start reached. Other isomers weren't searched for, and may lie lower. Thresholds of attachment aren't checked against measurements."], "members": [{"member": "e⁻ + GeH3(NHMe) → GeH2(NHMe)⁻ + H (X = H)", "ωB97M-V": 1.89, "PBE0-D3(BJ)": 1.87, "r²SCAN-D4": 1.86, "B2GP-PLYP-D3(BJ)": 1.95, "CCSD(T)": 1.96}, {"member": "e⁻ + GeMe3(NHMe) → GeMe2(NHMe)⁻ + CH3 (X = Me)", "ωB97M-V": 2.04, "PBE0-D3(BJ)": 2.07, "r²SCAN-D4": 1.85, "B2GP-PLYP-D3(BJ)": 2.07, "CCSD(T)": 2.05}, {"member": "e⁻ + GeCl3(NHMe) → GeCl2(NHMe)⁻ + Cl (X = Cl)", "ωB97M-V": 0.72, "PBE0-D3(BJ)": 0.82, "r²SCAN-D4": 0.8, "B2GP-PLYP-D3(BJ)": 0.79, "CCSD(T)": 0.79}], "agreement": {"margin": 0.05, "all methods": {"on_each_member's_sign": {"agree": 3, "disagree": 0}, "on_each_pair's_order": {"agree": 2, "disagree": 0, "too_close_to_tell": 1}}, "PBE0-D3(BJ) against ωB97M-V": {"on_each_member's_sign": {"agree": 3, "disagree": 0}, "on_each_pair's_order": {"agree": 3, "disagree": 0}, "mean_difference": 0.0367, "mean_absolute_difference_as_percent_of_the_mean_size": 3.2, "mean_absolute_difference_in_changes_between_members_as_percent_of_their_mean_size": 9.1}, "r²SCAN-D4 against ωB97M-V": {"on_each_member's_sign": {"agree": 3, "disagree": 0}, "on_each_pair's_order": {"agree": 2, "disagree": 0, "too_close_to_tell": 1}, "mean_difference": -0.0467, "mean_absolute_difference_as_percent_of_the_mean_size": 6.5, "mean_absolute_difference_in_changes_between_members_as_percent_of_their_mean_size": 20.5}, "B2GP-PLYP-D3(BJ) against ωB97M-V": {"on_each_member's_sign": {"agree": 3, "disagree": 0}, "on_each_pair's_order": {"agree": 3, "disagree": 0}, "mean_difference": 0.0533, "mean_absolute_difference_as_percent_of_the_mean_size": 3.4, "mean_absolute_difference_in_changes_between_members_as_percent_of_their_mean_size": 3.0}, "CCSD(T) against ωB97M-V": {"on_each_member's_sign": {"agree": 3, "disagree": 0}, "on_each_pair's_order": {"agree": 3, "disagree": 0}, "mean_difference": 0.05, "mean_absolute_difference_as_percent_of_the_mean_size": 3.2, "mean_absolute_difference_in_changes_between_members_as_percent_of_their_mean_size": 4.5}}}]}